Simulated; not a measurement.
{"material": "amorphous SiO₂/largely crystalline HfO₂ with an oxide layer of 75% La and 25% Nb", "family": "dipole layers between amorphous silica and largely crystalline hafnia", "design": {"dopant": "Nb", "codopant": "La", "share": 75}, "added_cations_1e14_per_cm2": {"La": 5.44, "Nb": 1.81}, "method": "Learned potentials made this structure. NEP89 quenched the two films, and PET-MAD relaxed them, and then, with every mass set to 25 u, melted the middle of the stack at 5000 K, held it at 3200 K for 4.5 ps, cooled it to 1400 K in 9 ps and then to 100 K, and relaxed it. r²SCAN at 500 eV (PAW, Γ point, dipole correction) then relaxed it for up to 12 steps, towards 0.12 eV/Å. Atoms tagged 0 stayed where the potentials put them, and those tagged 2 moved as one body. The undoped stacks' and crystalline oxides' values were calculated beforehand in the DFT code, with the same PAW files. A threshold shift is the vacuum step of a blank, which is the same stack with a layer of HfO₂, less this stack's.", "check_against_measurements": "This method missed its check: for six elements, differences between mean shifts were 0.32 V off, where 0.25 was allowed and predicting no change gives 0.44. That supports a large change's direction, and not its size. The other quantities are unchecked. No measured shift was compared for Nb.", "limits": "There is no silicon channel, gate metal or fixed charge, and the layer was put at the interface by hand. The potentials have no explicit long-range electrostatics. PET-MAD's energies favour large dipoles more than r²SCAN's do, so it probably exaggerates differences between layers. The slab's free faces can set its gap. The melt's height is fixed by an assumed volume for each oxide, which the added thickness mostly repeats.", "note": "This is one small glass. Its step scatters from glass to glass by 0.6 to 1.2 V, depending on the layer, so only the mean of many is a prediction. A state's shares are as the DFT code divides it among the atoms, and another division would give other shares.", "zero_of_the_shifts": "The blank only adds HfO₂ to HfO₂, which should shift nothing, yet its vacuum step lies 0.26 ± 0.05 V from that of the stack with no layer, for an unknown cause. So the zero of these shifts is unsure by about that much, and those from the blank were mostly more negative than the measured ones.", "threshold_shift_of_all_cells_V": {"mean": -0.548, "standard_error": 0.065, "cells": 128, "mean_from_the_stack_with_no_layer": -0.283}, "r2SCAN": {"vacuum_step_hafnia_less_silica_eV": -0.923, "slab_gap_eV": 3.665, "highest_filled_state_shares": {"Si": 0.0, "O": 0.94, "Hf": 0.04, "Nb": 0.0, "La": 0.01}, "lowest_empty_state_shares": {"Si": 0.0, "O": 0.3, "Hf": 0.05, "Nb": 0.52, "La": 0.13}, "threshold_shift_V": -1.099, "largest_force_left_eV_per_angstrom": 0.617, "dopants": {"La": {"effective_coordination_number": 5.6, "oxygen_bond_angstrom": 2.428, "share_of_its_oxygens_on_Si": 0.42, "share_of_its_oxygens_on_Hf": 0.46}, "Nb": {"effective_coordination_number": 4.44, "oxygen_bond_angstrom": 1.908, "share_of_its_oxygens_on_Si": 0.0, "share_of_its_oxygens_on_Hf": 0.5}}, "Si_O_Si_bridges": 43, "oxygens_on_one_Si": 10, "O_O_bonds": 0}, "structure_from_the_learned_potentials": {"cell_angstrom": [10.5, 10.5, 30.0], "elements": "Si O Si O Si O Si Si O O O Si O Si O O O Si O O O O Si O Si O O O O Si O O O O O O Si Si Si Si Si O O O O O Si O O O O O O O O O Si O O O Si Si O O O Si O Si O O Si Si O O Hf Hf O O Hf O Hf O O O O Hf Hf O Hf O Hf O O Hf O O O O O Hf O Hf O O O O Hf O O O O Hf O O Hf O O Hf Hf O O Hf O Hf Hf O Hf O O O Hf O O O Hf O O O O O O Hf Hf O Nb O La O O La O O O O La La O Nb O O O O La O La O", "tags": "0101000011111101111111011001100100101110100001111000001000010100110100101212211221211221122211122111212111112212111122111222121212212212221212221111111111111111111111", "positions_angstrom": [[3.743, 9.258, 7.568], [4.725, 3.844, 11.252], [0.996, 9.025, 6.727], [3.617, 1.496, 10.923], [5.669, 6.847, 7.734], [3.729, 0.395, 7.782], [1.188, 6.043, 6.407], [9.689, 3.949, 6.176], [2.391, 0.365, 12.97], [1.828, 7.462, 13.515], [1.29, 2.448, 11.661], [8.717, 1.125, 9.636], [1.478, 7.754, 10.793], [1.434, 3.962, 10.996], [6.398, 7.084, 9.159], [10.168, 5.163, 14.664], [4.945, 2.882, 13.746], [6.72, 6.661, 12.877], [0.14, 4.482, 10.19], [8.711, 10.37, 10.646], [5.857, 5.307, 12.974], [5.023, 3.206, 16.399], [3.985, 4.706, 6.529], [0.271, 6.256, 19.081], [4.112, 2.742, 15.135], [5.349, 4.508, 5.603], [6.988, 3.467, 7.436], [8.894, 2.465, 10.55], [2.406, 9.164, 15.352], [10.188, 5.199, 8.842], [9.614, 4.097, 7.803], [10.469, 8.359, 15.529], [8.946, 6.193, 9.126], [3.477, 3.138, 6.767], [1.76, 5.262, 11.962], [4.702, 2.614, 8.849], [5.607, 3.744, 12.587], [9.401, 5.65, 13.373], [3.949, 2.916, 10.212], [4.295, 1.884, 7.464], [8.116, 3.614, 11.328], [2.595, 9.152, 6.419], [4.532, 5.652, 7.779], [8.241, 4.316, 5.47], [0.747, 9.041, 8.337], [2.596, 3.748, 9.889], [1.242, 6.82, 12.125], [7.48, 6.976, 11.411], [9.056, 4.422, 12.365], [8.18, 1.117, 6.432], [0.695, 7.567, 6.06], [9.844, 1.242, 8.442], [0.072, 10.287, 6.238], [0.232, 5.026, 5.59], [1.634, 10.365, 10.472], [2.716, 5.594, 6.004], [6.854, 4.629, 6.285], [5.634, 1.477, 6.652], [7.288, 1.22, 8.843], [6.96, 2.938, 12.232], [9.772, 1.103, 6.79], [2.183, 1.016, 11.519], [5.046, 8.304, 7.232], [3.22, 8.6, 8.961], [7.34, 4.652, 10.322], [7.545, 6.224, 9.953], [6.85, 6.189, 6.795], [1.748, 8.94, 9.658], [0.929, 5.877, 8.018], [10.278, 2.436, 5.992], [1.465, 7.835, 15.113], [7.044, 1.832, 7.347], [8.02, 2.555, 15.201], [3.073, 3.11, 22.517], [4.776, 1.404, 17.58], [1.824, 6.602, 24.103], [5.927, 4.857, 24.527], [5.196, 10.322, 19.14], [6.598, 9.839, 20.498], [0.678, 4.853, 24.53], [1.825, 3.104, 24.103], [8.085, 9.844, 19.056], [8.322, 3.104, 22.517], [4.416, 1.519, 21.013], [0.659, 9.695, 17.934], [9.736, 8.352, 22.999], [7.074, 3.105, 24.104], [3.23, 6.565, 19.507], [0.021, 4.173, 19.398], [0.68, 8.353, 24.523], [4.487, 8.356, 22.999], [5.602, 10.106, 22.714], [6.667, 0.948, 17.049], [2.944, 3.185, 20.359], [1.774, 3.313, 18.636], [0.68, 1.355, 24.526], [8.321, 6.608, 22.517], [9.671, 4.3, 17.582], [7.242, 3.134, 18.551], [8.173, 1.32, 18.621], [3.121, 4.858, 24.475], [8.599, 6.711, 20.131], [0.35, 6.601, 22.714], [4.657, 8.599, 20.938], [6.992, 7.865, 20.557], [2.106, 8.773, 20.043], [9.416, 8.942, 17.308], [9.953, 7.958, 20.891], [0.352, 3.105, 22.713], [3.071, 10.104, 22.515], [7.122, 1.402, 20.429], [9.737, 4.853, 23.0], [4.599, 2.884, 18.999], [6.4, 6.293, 15.951], [1.076, 1.149, 18.383], [6.786, 5.305, 20.018], [8.372, 1.358, 24.475], [1.823, 10.103, 24.1], [3.341, 10.323, 20.33], [1.606, 4.71, 20.768], [5.003, 8.835, 16.249], [9.737, 1.355, 22.999], [5.929, 1.355, 24.529], [7.073, 6.606, 24.102], [6.17, 3.308, 20.259], [3.122, 8.355, 24.474], [5.182, 6.629, 20.234], [3.121, 1.356, 24.468], [8.277, 7.336, 18.037], [8.368, 4.856, 24.472], [4.487, 4.856, 23.0], [5.404, 7.351, 18.374], [8.372, 8.355, 24.475], [8.321, 10.106, 22.518], [1.475, 6.847, 20.558], [5.601, 3.105, 22.715], [3.072, 6.605, 22.517], [5.93, 8.358, 24.526], [1.924, 1.348, 20.342], [0.348, 10.104, 22.713], [9.203, 0.517, 16.91], [4.489, 1.355, 22.998], [7.075, 10.105, 24.104], [5.6, 6.607, 22.712], [7.83, 0.761, 15.365], [6.636, 0.167, 14.01], [4.448, 9.701, 14.133], [9.923, 2.044, 19.323], [10.141, 6.793, 12.423], [7.576, 4.353, 16.583], [4.533, 4.633, 20.906], [9.271, 0.213, 14.139], [2.677, 3.375, 14.893], [3.977, 1.133, 15.581], [1.199, 4.424, 16.257], [8.184, 9.416, 12.584], [7.78, 9.041, 16.037], [6.49, 7.819, 16.864], [3.041, 0.405, 18.201], [8.04, 6.45, 13.817], [2.021, 6.741, 16.163], [1.023, 1.943, 16.58], [3.084, 8.259, 17.765], [6.022, 8.061, 13.19], [0.98, 0.565, 14.905], [9.362, 4.917, 20.861]]}, "structure_after_r2SCAN": {"cell_angstrom": [10.5, 10.5, 30.0], "elements": "Si O Si O Si O Si Si O O O Si O Si O O O Si O O O O Si O Si O O O O Si O O O O O O Si Si Si Si Si O O O O O Si O O O O O O O O O Si O O O Si Si O O O Si O Si O O Si Si O O Hf Hf O O Hf O Hf O O O O Hf Hf O Hf O Hf O O Hf O O O O O Hf O Hf O O O O Hf O O O O Hf O O Hf O O Hf Hf O O Hf O Hf Hf O Hf O O O Hf O O O Hf O O O O O O Hf Hf O Nb O La O O La O O O O La La O Nb O O O O La O La O", "tags": "0101000011111101111111011001100100101110100001111000001000010100110100101212211221211221122211122111212111112212111122111222121212212212221212221111111111111111111111", "positions_angstrom": [[3.743, 9.258, 7.568], [4.721, 3.967, 11.149], [0.996, 9.025, 6.727], [3.592, 1.574, 10.896], [5.669, 6.847, 7.734], [3.729, 0.395, 7.782], [1.188, 6.043, 6.407], [9.689, 3.949, 6.176], [2.392, 0.358, 12.853], [1.822, 7.567, 13.431], [1.246, 2.465, 11.571], [8.716, 1.108, 9.638], [1.49, 7.777, 10.75], [1.438, 3.988, 10.966], [6.398, 7.084, 9.159], [10.218, 5.208, 14.605], [4.799, 3.096, 13.645], [6.772, 6.738, 12.849], [0.128, 4.503, 10.193], [8.762, 10.329, 10.602], [5.812, 5.45, 12.884], [4.16, 3.49, 16.202], [3.985, 4.706, 6.529], [0.399, 6.703, 18.984], [3.781, 2.748, 14.827], [5.349, 4.508, 5.603], [6.988, 3.467, 7.436], [8.863, 2.446, 10.554], [2.369, 9.413, 15.185], [10.188, 5.199, 8.842], [9.614, 4.097, 7.803], [10.415, 8.65, 15.287], [8.946, 6.193, 9.126], [3.477, 3.138, 6.767], [1.794, 5.296, 11.926], [4.702, 2.614, 8.849], [5.567, 3.888, 12.507], [9.457, 5.634, 13.282], [3.931, 2.985, 10.18], [4.295, 1.884, 7.464], [8.099, 3.615, 11.309], [2.595, 9.152, 6.419], [4.532, 5.652, 7.779], [8.241, 4.316, 5.47], [0.747, 9.041, 8.337], [2.574, 3.794, 9.828], [1.257, 6.852, 12.076], [7.541, 7.007, 11.395], [9.091, 4.385, 12.328], [8.18, 1.117, 6.432], [0.695, 7.567, 6.06], [9.844, 1.242, 8.442], [0.072, 10.287, 6.238], [0.232, 5.026, 5.59], [1.642, 10.407, 10.387], [2.716, 5.594, 6.004], [6.854, 4.629, 6.285], [5.634, 1.477, 6.652], [7.288, 1.22, 8.843], [6.9, 3.025, 12.217], [9.772, 1.103, 6.79], [2.152, 1.06, 11.445], [5.046, 8.304, 7.232], [3.22, 8.6, 8.961], [7.343, 4.67, 10.307], [7.556, 6.239, 9.953], [6.85, 6.189, 6.795], [1.751, 8.963, 9.639], [0.929, 5.877, 8.018], [10.278, 2.436, 5.992], [1.422, 8.098, 14.979], [7.044, 1.832, 7.347], [7.897, 3.025, 14.956], [3.229, 3.565, 22.322], [4.753, 1.802, 17.367], [1.98, 7.056, 23.909], [6.084, 5.311, 24.333], [5.328, 10.759, 18.949], [6.785, 10.322, 20.255], [0.834, 5.307, 24.335], [1.981, 3.559, 23.909], [8.228, 10.329, 18.764], [8.479, 3.558, 22.323], [4.562, 1.952, 20.81], [0.669, 10.117, 17.685], [9.892, 8.807, 22.805], [7.231, 3.559, 23.909], [3.365, 7.009, 19.347], [0.262, 4.608, 19.284], [0.836, 8.807, 24.329], [4.643, 8.811, 22.804], [5.758, 10.56, 22.519], [6.637, 1.438, 16.808], [3.166, 3.592, 20.178], [1.975, 3.676, 18.501], [0.836, 1.809, 24.332], [8.478, 7.062, 22.322], [10.128, 4.743, 17.398], [7.474, 3.714, 18.209], [8.278, 1.855, 18.302], [3.277, 5.312, 24.281], [8.759, 7.153, 19.964], [0.506, 7.055, 22.519], [4.793, 9.039, 20.753], [7.166, 8.366, 20.349], [2.221, 9.213, 19.854], [9.381, 9.396, 17.134], [10.096, 8.437, 20.724], [0.509, 3.559, 22.519], [3.227, 10.558, 22.321], [7.277, 1.917, 20.108], [9.893, 5.307, 22.806], [4.805, 3.311, 18.757], [6.467, 6.553, 15.885], [1.182, 1.497, 18.312], [6.971, 5.816, 19.828], [8.528, 1.812, 24.28], [1.98, 10.557, 23.906], [3.509, 10.728, 20.163], [1.804, 5.143, 20.597], [4.989, 9.037, 16.001], [9.894, 1.81, 22.805], [6.085, 1.809, 24.334], [7.229, 7.06, 23.908], [6.395, 3.823, 19.935], [3.278, 8.809, 24.279], [5.328, 7.097, 20.066], [3.277, 1.811, 24.274], [8.4, 7.705, 17.83], [8.525, 5.31, 24.277], [4.643, 5.31, 22.806], [5.514, 7.829, 18.235], [8.528, 8.81, 24.281], [8.477, 10.561, 22.324], [1.622, 7.302, 20.424], [5.757, 3.56, 22.52], [3.228, 7.06, 22.322], [6.086, 8.812, 24.332], [2.08, 1.761, 20.208], [0.504, 10.558, 22.519], [9.183, 0.975, 16.584], [4.645, 1.809, 22.803], [7.231, 10.56, 23.91], [5.757, 7.061, 22.518], [7.772, 1.232, 15.111], [6.615, 0.414, 13.827], [4.435, 9.822, 13.916], [10.032, 2.477, 19.11], [10.154, 6.783, 12.337], [8.248, 5.014, 16.229], [4.723, 5.069, 20.69], [9.252, 0.641, 13.945], [2.28, 3.049, 14.377], [4.027, 1.203, 15.344], [1.599, 4.588, 16.124], [8.255, 9.559, 12.657], [7.774, 9.409, 15.838], [6.519, 8.147, 16.671], [3.129, 0.737, 18.049], [8.075, 6.373, 13.792], [1.97, 7.029, 16.061], [1.078, 2.268, 16.531], [3.108, 8.612, 17.584], [6.148, 8.168, 13.175], [0.998, 0.949, 14.765], [9.515, 5.342, 20.682]]}, "run_times": ["melt and quench of 2 cells with the learned potential PET-MAD, 64 runs (166 atoms): 2,450 to 6,468 s each on 4 vCPUs (AMD EPYC, Intel Xeon).", "r²SCAN relaxation, 128 runs (166 atoms): 124 to 1,191 s each on 16 vCPUs (AMD EPYC, Intel Xeon).", "HSE06 single point, 4 runs (166 atoms): 526 to 824 s each on 16 vCPUs (AMD EPYC, Intel Xeon)."]}